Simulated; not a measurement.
{"formula": "MgAl3Ge3", "space_group": "R-3", "property": "Bader charges", "method": {"name": "r²SCAN, with Bader's analysis of the density", "program": "our DFT code", "known_error": "In our tests on over 100 crystals, our DFT code's and VASP's mean charges of an element differed by 0.01 e in the median, and by about 0.3 e at most, in perchlorates, where our DFT code's match a calculation with all the electrons."}, "notes": ["A Bader charge is not an oxidation state: in a salt it's usually smaller, and in an alloy it also counts how the atoms share the space.", "Our own script averages the atoms' charges, and gives any maximum of the density on a bond between two like atoms of a non-metal or metalloid to those atoms.", "Electrons between the atoms, as in an electride, count as an atom's unless the density has a maximum there."], "values": {"mean_charges_e": {"Mg": 1.61, "Al": 1.71, "Ge": -2.24}, "mean_basin_volumes_Å3": {"Mg": 6.8, "Al": 9.3, "Ge": 37.1}}, "structure": {"cell": {"a": 7.051, "c": 20.337}, "sites": [["Mg", "6c", 0, 0, 0.1662], ["Al", "18f", -0.0032, 0.3305, 0.9575], ["Ge", "18f", 0.0029, 0.3343, 0.4208]], "relaxed_in": "r²SCAN", "starting_structure": "a calculated one from the Alexandria database"}, "ground_state": {"method": "r²SCAN", "program": "our DFT code", "energy_above_hull_meV_per_atom": 58, "magnetic_order": "none"}, "run_times": {"this_property": ["Our DFT code, r²SCAN single point with Bader charges (14 atoms, 7×7×7 k-mesh): 15 s on 16 vCPUs (AMD EPYC)."]}}